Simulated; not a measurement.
{"formula": "BaAg2SiS4", "space_group": "I222", "property": "piezoelectric response", "method": {"name": "r²SCAN, from the Berry phases and stresses of strained cells, the Born charges and the vibrations at Γ, at 0 K", "program": "dft", "known_error": "In our tests of r²SCAN on three crystals like wurtzite, d₃₃ was 2 to 20% from the measured one, and a soft crystal's coefficients, or those whose electrons' and atoms' parts largely cancel, can be much further off."}, "notes": ["The coefficients are the independent ones of one domain, in Voigt's notation, with x along a and y in the plane of a and b. e is for a held strain, and d for a free crystal. Both change sign in the inverted crystal.", "The remaining notes are on the crystal's structure and ground state.", "r²SCAN puts Cu's and Ag's filled d levels too high, so such a compound's gap is typically 0.6 to 1.1 eV too narrow, and can close."], "caution": "Some of these results are doubtful; see the notes after them.", "values": {"largest_longitudinal_e_C_per_m2": 0.04, "largest_longitudinal_d_pC_per_N": 1.2, "largest_shear_d_pC_per_N": 9.6, "size_of_hydrostatic_d_pC_per_N": 0.0, "largest_longitudinal_g_mV_m_per_N": 12.2, "largest_thickness_coupling_k2_percent": 0.0, "largest_shear_thickness_coupling_k2_percent": 0.3, "largest_clamped_film_e31f_C_per_m2": 0.19, "largest_harvesting_figure_GPa": 0.31, "e_C_per_m2": {"e14": 0.02, "e25": -0.19, "e36": 0.06}, "d_pC_per_N": {"d14": 1.2, "d25": -9.6, "d36": 2.2}, "elastic_constants_GPa": {"C11": 107, "C12": 45.8, "C13": 38.2, "C22": 47.7, "C23": 30.0, "C33": 59.1, "C44": 19.3, "C55": 19.8, "C66": 26.7}}, "structure": {"cell": {"a": 6.692, "b": 6.915, "c": 8.014}, "sites": [["Ag", "4i", 0, 0, 0.2962], ["Ba", "2b", 0.5, 0, 0], ["Si", "2d", 0, 0.5, 0], ["S", "8k", 0.1831, 0.3179, 0.151]], "relaxed_in": "r²SCAN", "starting_structure": "a calculated one, made by putting other elements into a structure from the Materials Project or the Crystallography Open Database and relaxing it with the learned potential PET-OMat"}, "ground_state": {"method": "r²SCAN", "program": "dft", "energy_above_hull_meV_per_atom": 0, "magnetic_order": "none"}, "notes_on_the_results": {"notes": ["The longitudinal e is largest in size along (x, y, z) = (0.58, 0.58, 0.58), at −0.04 C/m². Of that, +0.38 comes from the electrons with the atoms held, and −0.42 from the atoms' shifts.", "A plate's most nearly longitudinal thickness vibration has a coupling k² of under 0.1%, however the plate is cut. A shear thickness vibration's k² is up to 0.3%, with the normal along (x, y, z) = (0.73, 0.68, 0.00). Its motion is along (x, y, z) = (0.00, 0.00, 1.00), with an e of 0.08 C/m² in size and a stiffness at zero field of 19.6 GPa. The static permittivity along that normal is 11.5.", "In a film that its substrate holds in the plane, the transverse coefficient e₃₁,f, which is the charge on its faces for a stretch in the plane, is up to 0.19 C/m² in size, with the film's normal along b. With that normal, e₃₁,f is −0.19 C/m² for a stretch along (x, y, z) = (0.71, 0.00, 0.71), against +0.19 for one across that. Of the −0.19, +0.31 comes from the electrons with the atoms held, and −0.50 from the atoms' shifts, to which the vibration at 120 cm⁻¹ (38% S, 27% Ag, 19% Ba and 17% Si, by kinetic energy) gives −0.33. The harvesting figure e₃₁,f²/ε is up to 0.31 GPa, with the normal along b, where the film's relative permittivity is 13.3.", "In size, the largest longitudinal d is 1.2 pC/N, along (x, y, z) = (0.58, 0.58, 0.58). The largest voltage coefficient g of a plate with electrodes on its faces, which is d over the free crystal's permittivity, both along its normal, is 12.2 mV m/N, along (x, y, z) = (0.60, 0.54, 0.60). The largest shear coefficient of any cut is 9.6 pC/N in size, with the field along b, and the shear in the plane normal to the field. The crystal isn't polar, so an equal pressure on all sides gives no polarisation.", "The electrons' and the atoms' parts largely cancel, so e and the figures that follow from it are rough."]}, "run_times": {"this_property": ["r²SCAN DFPT Γ-point phonons, permittivity and Born charges with their ground state (8 atoms, 96 k-points, further k-points of its own for the field's response): 18 s on 16 vCPUs (AMD EPYC 9R45).", "r²SCAN single point with Berry-phase polarisation, 7 runs (8 atoms, 6×6×6 k-mesh): 26 to 36 s each on 4 vCPUs (Intel Xeon), summing to 4.0 min.", "Together these used 21 vCPU-minutes."]}}